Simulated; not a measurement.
{"formula": "TiSnO4", "space_group": "Cm", "property": "point defect", "of": {"defect": "F on O's site", "site": ["O", "2a", 0.1153, 0, 0.7772]}, "method": {"name": "HSE06 supercell at one k-point, with the atoms held where r²SCAN left them after a search in PBEsol, and corrected for its size", "program": "VASP 6.6.1, with our DFT code for the band gap and the permittivities, and pydefect 0.10.1 for the correction"}, "notes": ["Only the nearest neighbours are listed, so longer bonds may be left out.", "In such a compound of Ti, HSE06's gap may be too wide as well as too narrow, and the levels' depths err with it.", "The remaining notes are on the crystal's structure and ground state.", "The gap in r²SCAN is typically 20 to 30% too narrow, by our tests."], "caution": "Some of these results are doubtful; see the notes after them.", "values": {"host_band_gap_eV": 3.67, "stable_charges": [1, 0], "further_charges_may_be_stable": true, "transition_levels": [{"charges": "+1/0", "above_valence_band_eV": 3.09, "below_conduction_band_eV": 0.58}]}, "structure": {"cell": {"a": 9.078, "b": 6.603, "c": 7.346, "beta": 112.33}, "sites": [["Ti", "2a", 0, 0, 0], ["Ti", "2a", 0.02, 0, 0.5073], ["Ti", "2a", 0.3414, 0, 0.8175], ["Sn", "2a", 0.343, 0, 0.317], ["Sn", "2a", 0.6761, 0, 0.1499], ["Sn", "2a", 0.6811, 0, 0.6532], ["O", "2a", 0.1153, 0, 0.7772], ["O", "2a", 0.2446, 0, 0.5303], ["O", "2a", 0.4383, 0, 0.1052], ["O", "2a", 0.5667, 0, 0.8463], ["O", "2a", 0.7909, 0, 0.4534], ["O", "2a", 0.9136, 0, 0.1893], ["O", "4b", 0.0144, 0.297, 0.4802], ["O", "4b", 0.1692, 0.1922, 0.1442], ["O", "4b", 0.351, 0.3019, 0.829]], "relaxed_in": "r²SCAN", "starting_structure": "a calculated one from the Materials Project"}, "ground_state": {"method": "r²SCAN", "program": "our DFT code", "energy_above_hull_meV_per_atom": 34, "magnetic_order": "none"}, "notes_on_the_results": {"notes": ["Charges from +1 to −1 were calculated, in a supercell of 90 atoms whose images lie 9.9 Å apart. There, at one mean-value k-point, away from Γ, VASP relaxed twelve defect structures with PBEsol, and then, with r²SCAN, the best at each charge that the defect held. A relaxation stops, often at its first step in the second functional, once it is predicted to gain under 4 meV more in the first or 8 meV in the second, and that gain is counted. One that runs out of steps may have up to 50 meV left. The size correction (after Kumagai and Oba) uses a static permittivity of 19 to 59 by axis. Of three sites it is on the one that is lowest at a charge of +1, by 0.15 and 0.26 eV in PBEsol. Its other charges were started only there, and on another site its levels may differ. Of the nine sites that O has, only three were calculated.", "VASP then ran HSE06 on two of the defect's structures and on the perfect cell, with the atoms held. Those are the states that were stable in r²SCAN or might become so, and the hybrid hasn't tested any other charge. The valence-band top is the perfect cell's highest level, moved by r²SCAN's step from its k-point to the true top, and the gap of 3.7 eV is HSE06's by our DFT code. These values leave out spin–orbit coupling, which hardly changes the ground state's gap.", "As the Fermi level rises through the gap, the defect's charge goes from +1 to 0. (+1/0) lies 3.09 eV above the valence-band top and 0.58 eV below the conduction-band bottom. No negative state was found to be stable in the gap (but no starting structure put a second electron into the first one's distortion).", "Counting from the valence-band top, the study from r²SCAN's energies, in the same gap, has (+1/0) at 3.11 eV. That study's energy at a charge of 0 isn't plain r²SCAN's, whose self-interaction tends to spread a carrier. The trapped electron's energy is taken from its orbital, as calculated in the same structure without that carrier.", "At a charge of +1, it has 3 Ti at 2.15 to 2.24 Å and 1 O at 2.53 Å, where O had 3 Ti at 1.84 to 2.25 Å and 1 O at 2.51 Å. At a charge of 0, with one unpaired electron and 88% of the atoms' spin on one Ti, it has 3 Ti at 2.10 to 2.24 Å, where O had 3 Ti at 1.84 to 2.25 Å.", "With self-interaction taken out, the study in r²SCAN traps an electron 0.56 eV from the conduction-band bottom, at a charge of 0. Methods can differ by half an eV or more on such a carrier, even on one structure.", "At a charge of −1 the extra electrons spread widely from each of the search's usual starting structures that settled in PBEsol, whose conduction band lies too low. So four distorted starting structures were relaxed again at a k-point where that band lies 0.23 eV higher. None gave a settled structure with those electrons localised in the gap. A DX centre isn't ruled out.", "The remaining notes are on the crystal's structure and ground state.", "Another structure of this formula, one from the Materials Project in space group Cmmm, lies 9 meV per atom below the crystal."], "on_the_method": {"known_error": "Twenty donors' levels were 0.13 eV from measured ones on average, but the eight deeper than 0.1 eV were 0.3 off and the worst 1.2."}}, "run_times": {"this_property": ["Our DFT code, r²SCAN single point (18 atoms, 48 k-points): 13 s on 4 vCPUs (AMD EPYC).", "Our DFT code, HSE06 single point (18 atoms, 48 k-points): 56 s on 16 vCPUs (AMD EPYC).", "Our DFT code, r²SCAN single point with band energies (18 atoms, 100 k-points, bands at 4 k-points): 22 s on 4 vCPUs (AMD EPYC).", "Our DFT code, r²SCAN DFPT Γ-point phonons, permittivity and Born charges with their ground state (18 atoms, 75 k-points, further k-points of its own for the field's response): 65 s on 16 vCPUs (AMD EPYC).", "pydefect, finite-size charge corrections, 19 runs: 2 to 5 s each on 4 vCPUs (AMD EPYC), summing to 54 s.", "Its runs, timed or not, include those on the perfect crystal, and the semilocal search for the defect's structures."]}}